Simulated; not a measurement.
{"formula": "Sr2VN3", "space_group": "C2/c", "property": "point defect", "of": {"defect": "interstitial N"}, "method": {"name": "HSE06 supercell at one k-point, with the atoms held where r²SCAN left them after a search in PBEsol, and corrected for its size", "program": "VASP 6.6.1, with our DFT code for the band gap and the permittivities, and pydefect 0.10.1 for the correction", "known_error": "This sort of defect wasn't checked systematically, but donors' levels deeper than 0.1 eV were 0.3 eV from measured ones on average, and anion vacancies' 0.5 eV."}, "notes": ["Charges from +3 to −3 were calculated, in a supercell of 72 atoms whose images lie 10.2 Å apart. There, at one mean-value k-point, away from Γ, VASP relaxed 25 defect structures with PBEsol, and then, with r²SCAN, the best at each charge that the defect held. A relaxation stops, often at its first step in the second functional, once it is predicted to gain under 4 meV more in the first or 8 meV in the second, and that gain is counted. One that runs out of steps may have up to 50 meV left. The size correction (after Kumagai and Oba) uses a static permittivity of 15 to 25 by axis.", "VASP then ran HSE06 on six of the defect's structures and on the perfect cell, with the atoms held. Those are the states that were stable in r²SCAN or might become so, and the hybrid hasn't tested any other charge. The valence-band top is the perfect cell's highest level, moved by r²SCAN's step from its k-point to the true top, and the gap of 2.5 eV is HSE06's by our DFT code.", "Each charge's spin was chosen at a k-point that splits degenerate levels, and in PBEsol unless another came close there, so a higher one may be the true one. Only its likeliest places were calculated, so a lower one may have been missed. Only the nearest neighbours are listed, so longer bonds may be left out.", "The remaining notes are on the crystal's structure and ground state.", "The gap in r²SCAN is typically 20 to 30% too narrow, by our tests."], "caution": "Some of these results are doubtful; see the notes after them.", "values": {"host_band_gap_eV": 2.54, "stable_charges": [3, 1, 0, -1], "further_charges_may_be_stable": true, "transition_levels": [{"charges": "+3/+1", "above_valence_band_eV": 0.28, "below_conduction_band_eV": 2.26}, {"charges": "+1/0", "above_valence_band_eV": 0.9, "below_conduction_band_eV": 1.64}, {"charges": "0/-1", "above_valence_band_eV": 2.01, "below_conduction_band_eV": 0.52}]}, "structure": {"cell": {"a": 5.703, "b": 10.987, "c": 12.296, "beta": 90.75}, "sites": [["Sr", "8f", 0.2456, 0.1109, 0.4228], ["Sr", "8f", 0.2464, 0.1973, 0.8539], ["V", "8f", 0.2449, 0.4978, 0.3359], ["N", "4e", 0, 0.0237, 0.25], ["N", "4e", 0, 0.5516, 0.25], ["N", "8f", 0.2239, 0.3399, 0.3666], ["N", "8f", 0.2394, 0.0894, 0.0467]], "relaxed_in": "r²SCAN", "starting_structure": "a calculated one from the Materials Project"}, "ground_state": {"method": "r²SCAN", "program": "our DFT code", "energy_above_hull_meV_per_atom": 0, "magnetic_order": "none"}, "notes_on_the_results": {"notes": ["As the Fermi level rises through the gap, the defect's charge goes from +3 to +1, then 0, then −1. (+3/+1) lies 0.28 eV above the valence-band top and 2.26 eV below the conduction-band bottom. It takes more than one electron at once (negative U), and there the charge +2 lies 0.44 eV higher. (+1/0) lies 0.90 eV above the valence-band top and 1.64 eV below the conduction-band bottom. (0/−1) lies 2.01 eV above the valence-band top and 0.52 eV below the conduction-band bottom.", "Counting from the valence-band top, the study from r²SCAN's energies, in the same gap, has (+3/+1) at 0.18 eV; (+1/0) at 0.91 eV; (0/−1) at 1.97 eV.", "At a charge of −1, it has 1 N at 1.42 Å. At a charge of 0, with one unpaired electron and 76% of the atoms' spin on two N, it has 1 N at 1.34 Å. At a charge of +1, it has 1 N at 1.27 Å. At a charge of +3, it has 2 N at 1.33 Å, and one N atom has moved 0.9 Å towards it.", "At a charge of +1, HSE06 leaves a force of 1.9 eV/Å, net of any in the perfect cell, on an atom, so that state might gain up to some tenths of an eV by relaxing.", "That near the valence-band top, and at so high a charge, (+3/+1) may not lie in the gap at all, given the error of the correction for the cell's size. The search stops at a charge of +3, though the defect has more electrons to lose. So a level may be missing where the Fermi level is low.", "HSE06 often makes so wide a gap too narrow, by a few tenths of an eV or, in the widest, by over 2 eV, so levels may lie further from one edge or both than is given, and one just inside the true gap may be missed."]}, "run_times": {"this_property": ["Our DFT code, r²SCAN single point (24 atoms, 30 k-points): 16 s on 4 vCPUs (AMD EPYC).", "Our DFT code, HSE06 single point with band energies (24 atoms, 30 k-points, bands at 5 k-points): 4.6 min on 16 vCPUs (AMD EPYC).", "Our DFT code, r²SCAN single point with band energies (24 atoms, 75 k-points, bands at 4 k-points): 12 s on 16 vCPUs (AMD EPYC).", "Our DFT code, r²SCAN DFPT Γ-point phonons, permittivity and Born charges with their ground state (24 atoms, 48 k-points, further k-points of its own for the field's response): 99 s on 16 vCPUs (AMD EPYC).", "pydefect, finite-size charge corrections, 41 runs: 2 to 5 s each on 4 vCPUs (AMD EPYC), summing to 1.7 min.", "Its runs, timed or not, include those on the perfect crystal, and the semilocal search for the defect's structures."]}}